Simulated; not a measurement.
{"formula": "Nb2MoTe2Se4", "space_group": "R3m", "property": "relaxed structure and formation energy", "method": {"name": "r²SCAN+rVV10", "program": "dft", "known_error": "On layered crystals in our tests, it missed measured formation enthalpies by 0.08 eV per atom and volumes by 1.9% on average. Its competing phases and elements may have used any of our builds. Put on one zero, their energies agreed within 0.13 meV per atom in nine of ten, but about one magnetic run in fifty ended in another state."}, "notes": ["A learned potential took the relaxation's first steps, and DFT finished it. No distortion of lower symmetry was looked for, except any that an order of spins or orbitals brings, so the crystal may be unstable against one.", "The values with spin–orbit coupling rest on a further run, with no atom moved and the spins started along c. All the others leave it out.", "The hull is built from a list of measured and predicted phases of these elements, in the same method. Most of those were relaxed by a learned potential and then loosely by DFT, which in a few left the potential's cell as it was.", "In our tests the cohesive energies of 22 transition metals missed by 0.4 eV per atom on average, and a compound carries its elements' errors in proportion.", "The states at the Fermi level are averaged over about 0.1 eV.", "A label such as Nb1 counts that element's sites, in the structure's order.", "The formation energy is relative to bcc Nb, bcc Mo, trigonal Te and trigonal Se.", "Our list of phases has no other structure of this formula, so none was compared.", "r²SCAN+rVV10 can give a metal moments that are too large, or that the real one lacks, and can choose the wrong order."], "caution": "Some of these results are doubtful; see the notes after them.", "structure": {"cell": {"a": 3.495, "c": 59.99}, "sites": [["Nb", "3a", 0, 0, 0], ["Nb", "3a", 0, 0, 0.4414], ["Mo", "3a", 0, 0, 0.2202], ["Te", "3a", 0, 0, 0.8567], ["Te", "3a", 0, 0, 0.9171], ["Se", "3a", 0, 0, 0.0804], ["Se", "3a", 0, 0, 0.1357], ["Se", "3a", 0, 0, 0.3056], ["Se", "3a", 0, 0, 0.361]], "relaxed_in": "r²SCAN+rVV10", "before_relaxation": {"source": "a calculated one from the Alexandria database", "space_group": "P3m1", "cell": {"a": 3.502, "c": 21.771}, "sites": [["Nb", "1a", 0, 0, 0], ["Nb", "1b", "1/3", "2/3", 0.3169], ["Mo", "1a", 0, 0, 0.6419], ["Te", "1b", "1/3", "2/3", 0.5576], ["Te", "1b", "1/3", "2/3", 0.726], ["Se", "1a", 0, 0, 0.2399], ["Se", "1a", 0, 0, 0.3938], ["Se", "1b", "1/3", "2/3", 0.0769], ["Se", "1b", "1/3", "2/3", 0.9229]]}}, "values": {"formation_energy_eV_per_atom": -0.774, "energy_above_hull_meV_per_atom": 7, "cohesive_energy_eV_per_atom": 4.7, "band_gap_eV": 0.0, "states_at_fermi_level_per_eV_per_atom": 0.37, "unenhanced_sommerfeld_coefficient_mJ_per_K2_per_mol_of_atoms": 0.87, "density_g_per_cm3": 6.7, "volume_Å3_per_atom": 23.5, "magnetic_order": "ferromagnetic", "kind_of_order_is_decided_in_this_method": false, "net_moment_μB_per_formula_unit": 1.69, "formation_energy_with_spin_orbit_eV_per_atom": -0.771, "band_gap_with_spin_orbit_eV": 0.0, "states_at_fermi_level_with_spin_orbit_per_eV_per_atom": 0.37, "dimensions_of_bonding": 2, "is_polar": true, "nearest_neighbours_Å": {"Nb–Se": 2.61, "Mo–Te": 2.71}, "neighbours": {"Nb1 and Nb2": "6 Se at 2.61 Å and 6 Nb at 3.49 Å [NbSe₆ trigonal prism]", "Mo": "6 Te at 2.71 Å [MoTe₆ trigonal prism]", "Te1 and Te2": "3 Mo at 2.71 Å", "Se1, Se2, Se3 and Se4": "3 Nb at 2.61 Å"}, "shortest_distances_of_other_pairs_Å": {"Mo–Mo": 3.49}, "lowest_mixture_of_other_formulas": [{"formula": "Nb5Se8", "space_group": "P6_3/mmc", "share_of_atoms": 0.481, "formation_energy_eV_per_atom": -1.054, "structure_is_by_analogy": true}, {"formula": "MoSe2", "space_group": "R3m", "share_of_atoms": 0.222, "formation_energy_eV_per_atom": -0.754, "structure_is_from": "the Materials Project"}, {"formula": "NbTe4", "space_group": "P4/ncc", "share_of_atoms": 0.185, "formation_energy_eV_per_atom": -0.385, "structure_is_from": "the Materials Project"}, {"formula": "MoTe2", "space_group": "P6_3/mmc", "share_of_atoms": 0.111, "formation_energy_eV_per_atom": -0.306, "structure_is_from": "the Materials Project"}], "energy_above_that_mixture_meV_per_atom": 7}, "notes_on_the_results": {"notes": ["The crystal's relaxation began in space group P3m1 with 9 atoms in the primitive cell, and didn't keep that symmetry.", "Through its 6 Se, each Nb shares edges with 6 Nb. Through its 6 Te, Mo shares edges with 6 Mo.", "The strongest bonds, judged by their lengths, form layers, and the shortest contact between those is Se–Se at 3.75 Å.", "The magnetic order is undecided, since the lowest states are too close to rank with confidence."]}, "run_times": {"relaxation_and_ground_state": ["The learned potential PET-MAD, first guess at the structure, which DFT may not use (9 atoms): 11 s on 4 vCPUs (AMD EPYC).", "r²SCAN+rVV10 single point, 8 runs (9 atoms): from 10 s (200 k-points, light settings) to 30 s (200 k-points, spin-polarised, light settings) on 4 vCPUs (AMD EPYC), summing to 2.9 min.", "r²SCAN+rVV10 single point, 23 runs (spin-polarised): from 11 s (9 atoms, 288 k-points, light settings) to 2.7 min (36 atoms, 144 k-points, light settings) on 16 vCPUs, summing to 19 min.", "r²SCAN+rVV10 relaxation, 18 runs (spin-polarised): from 17 s (9 atoms, 450 k-points, 2 steps) to 6.3 min (36 atoms, 45 k-points, 11 steps) on 16 vCPUs (AMD EPYC), summing to 35 min.", "r²SCAN+rVV10 single point with band energies (9 atoms, 432 k-points, bands at 324 k-points, spin-polarised): 70 s on 16 vCPUs (AMD EPYC).", "r²SCAN+rVV10 single point with density of states (9 atoms, 144 k-points, 1,152-point k-mesh for the density of states, spin-polarised): 46 s on 16 vCPUs (AMD EPYC).", "r²SCAN+rVV10+SOC single point with density of states (9 atoms, 144 k-points, 1,152-point k-mesh for the density of states): 2.6 min on 16 vCPUs (AMD EPYC).", "Together these used 16 vCPU-hours."]}}